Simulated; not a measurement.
{"formula": "Na4Ce3NdS8", "space_group": "R-3m", "property": "refractive index and optical absorption", "method": {"name": "r²SCAN by independent particles, moved to HSE06's gap, without excitons, local fields, phonons or spin–orbit coupling", "program": "our DFT code", "known_error": "We have no test on magnets or with 4f electrons held in the core, and in our tests on 54 other crystals with direct gaps over 1.2 eV, it missed the refractive index measured below the gap by 3% on average."}, "notes": ["Spin–orbit coupling, which is left out, splits a partly filled f shell, and may change the gap and this spectrum markedly.", "The onsets share the error of HSE06's gap. We have no test on such magnets, and in our tests on 44 magnetic insulators of 3d metals HSE06 missed the measured gap by 0.7 eV on average.", "The remaining notes are on the crystal's structure and ground state.", "Nd is calculated as trivalent, with its 4f electrons held in the core, so their moment and levels are left out. Its PAW file is pslibrary's, regenerated with an added f projector that was set by agreement with VASP.", "r²SCAN leaves the 4f electron of trivalent Ce at the Fermi level, which can make an insulator a metal. A partly filled 4f shell has several states in r²SCAN, and a calculation can end in one that is up to 0.1 eV per atom above the lowest.", "r²SCAN can choose the wrong magnetic order, or give one to a crystal that really has none."], "caution": "Some of these results are doubtful; see the notes after them.", "structure": {"cell": {"a": 8.316, "c": 19.871}, "sites": [["Na", "3a", 0, 0, 0], ["Na", "9e", 0.5, 0, 0], ["Ce", "9d", 0.5, 0, 0.5], ["Nd", "3b", 0, 0, 0.5], ["S", "6c", 0, 0, 0.245], ["S", "18h", 0.1673, 0.8327, 0.0883]], "relaxed_in": "r²SCAN", "starting_structure": "a calculated one from the Alexandria database"}, "values": {"refractive_index_at_long_wavelengths": 2.07, "electronic_permittivity": 4.28, "refractive_index_at_589_nm": 2.13, "refractive_index_at_589_nm_by_polarisation": {"across c": 2.18, "along c": 2.05}, "birefringence_at_long_wavelengths": 0.112, "birefringence_at_589_nm": 0.13, "abbe_number": 21, "onset_of_direct_absorption_at_1_per_μm_eV": 2.98, "onset_above_band_gap_eV": 0.09, "onset_of_direct_absorption_at_10_per_μm_eV": 5.35, "direct_absorption_at_589_nm_per_μm": 0, "efficiency_of_an_ideal_solar_cell_0.5_μm_thick_by_direct_absorption_percent": 4.4}, "ground_state": {"method": "r²SCAN", "program": "our DFT code", "energy_above_hull_meV_per_atom": 0, "magnetic_order_without_the_4f_moments_of_Nd": "ferrimagnetic", "kind_of_order_is_decided_in_this_method": false}, "notes_on_the_results": {"notes": ["Every transition is moved up by 2.08 eV, which makes the least direct gap 2.90 eV, as in HSE06. That is also its band gap, to within 0.02 eV. The calculated cell is nearly 4 copies of a smaller one, whose bands it folds together, so the least direct gap here may be an indirect gap of that smaller cell.", "The transition across r²SCAN's least direct gap, at Γ in this cell's folded zone, is weak: its Kane energy 2|p|²/m is 0.04 eV, as a mean over polarisations (0.04 across c and 0.02 along c). That is summed over the 2 transitions within about 0.03 eV of the lowest. The first transition at that point whose mean Kane energy is 1 eV or more lies 2.52 eV higher.", "Some polarisation reaches 1 per μm at 2.95 eV, and at 3.54 eV all of them do, a spread of 0.58 eV. By axis, it is first reached at 2.97 eV across c and 3.09 eV along c.", "Up to 10 eV, the mean ε₂, smoothed by 0.1 eV, has peaks of 0.31 at 3.2 eV, 6.2 at 6.3 eV and 8.8 at 8.8 eV.", "Sunlight (AM1.5G) offers 2.5 mA/cm² above the band gap of 2.89 eV, of which a film 500 nm thick on a mirror, with no reflection at its front, absorbs 1.9. With only the radiative loss of a perfect absorber with that gap, a film's efficiency would be 4.4%. That is as uncertain as the absorption near the edge.", "The shift exceeds the gap that it corrects, so the strength of the absorption near the edge is uncertain. Where that absorption is strong, the index is uncertain too, even at long wavelengths. In a magnet one shift for all transitions is crude, and those within an ion's own shell, which colour many such crystals, are missing. The 4f electrons of Nd are held in the core, so every transition from or to them is missing, and the real crystal can absorb light below these onsets. r²SCAN misplaces the f levels of Ce, so the transitions from or to them are unreliable.", "The order of its spins splits polarisations that the given structure makes alike, so the spread of the onsets is unsure, and the birefringence may owe something to that order.", "The remaining notes are on the crystal's structure and ground state.", "The magnetic order is undecided, since the lowest states are too close to rank with confidence.", "Beside the open 4f shell of trivalent Ce, the gap in r²SCAN usually opens at the 4f levels, and one of this size was typically a third of HSE06's in our tests."]}, "run_times": {"this_property": ["Our DFT code, HSE06 single point with band energies (16 atoms, 3×3×3 k-mesh, bands at 5 k-points, spin-polarised): 15 min on 16 vCPUs (Intel Xeon).", "Our DFT code, r²SCAN single point with independent-particle optics, 2 runs (16 atoms, 98 k-points, spin-polarised): 43 s (1 k-point for the optics, 65 empty bands) and 24 min (114 empty bands, k·p interpolation between the k-points) on 16 vCPUs.", "Together these used 11 vCPU-hours."]}}